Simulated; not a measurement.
{"step": "CH3NHCCH2* → CH2CNHCH2* + H*", "face": "CoSi(100)", "about": "Part of a network of reactions for the thermal atomic layer deposition of CoSi on itself. The slab was cut from the crystal at rev-vdW-DF2's lattice (a = 4.419 Å), and is 7.5 Å thick, with its lowest 50% of atoms held and Co and Si outermost. In rev-vdW-DF2 it had the lowest surface energy, by only 1 to 3%, of 29 endings of 6 low-index faces that aren't polar, each in its smallest cell, at chemical potentials midway between those of the film's equilibria with its two neighbouring solids. In rev-vdW-DF2's tests of this slab with Cl, CO and an adatom, a finer k-mesh than the energies' moved an energy of adsorption by up to 0.008 eV (0.5%), a wider cell (where the site was the same) by 0.005 eV (0.3%), and more held layers by 0.01 eV (0.7%), where the percentages are of those energies' mean size. The clean slab has no moment in rev-vdW-DF2, but r²SCAN+rVV10 has a magnetic state that is 20 meV an atom lower, which isn't used.", "method": "Plane-wave PAW DFT in our DFT code. rev-vdW-DF2 made the structures and vibrations, from starts that learned potentials proposed, and r²SCAN+rVV10, optB88-vdW and RPBE are single points on those structures. optB88-vdW is close kin to rev-vdW-DF2, so their agreement shows little, and RPBE has no dispersion, so it binds large fragments too weakly. A star marks what is adsorbed. Each fragment is alone in its cell on a clean face, where a film that grows is crowded and rough. Energies are electronic, with no zero-point energy unless they say so. The slab is Co48Si48, with its lowest 48 atoms held, in a cell of 1.17 nm² by 25 Å, with a dipole correction. Its k-mesh is 2×2 shifted for structures and 3×3 for energies, which are extrapolated from a Gaussian smearing of 0.2 eV. Each energy had a search for lower electronic states. rev-vdW-DF2's also tested for a magnet, and the other methods have spin only where it found one. Wavenumbers are with the slab held still, so by the reduced mass the stretch of a bond to one of its atoms is too low, by up to about half where that atom is much the lighter. Reactants and products are each at their lowest found, and apart, from runs that aren't among those timed here. Atoms count as bonded within 1.22 times the sum of their covalent radii plus 0.1 Å, and hollows of different stacking aren't told apart.", "search": "The learned potential PET-MAD began 18 scans and 40 guesses with the bonds half made, and refined the lowest, which it also tried at 24 other places. Another learned potential climbed from 32 copies of the lowest tops. DFT tried 4 of the lowest paths, and a lower one may exist. Moves between sites and conformers are taken to be faster than the step. One calculator jumped between all these structures, which is the likely cause of any warning on its trajectory's energy.", "known_errors": ["Against 15 barriers of small molecules on Ru, Rh, Ir and NiAl, derived from measurements (three are those of functionals that match molecular beams, one of them RPBE), the mean absolute error was 0.41 eV (46% of the mean size) in rev-vdW-DF2, 0.50 (55%) in r²SCAN+rVV10, 0.35 (39%) in optB88-vdW and 0.16 (18%) in RPBE. On average rev-vdW-DF2 put the 7 from the gas 0.56 eV (77%) too low, the 5 splittings on the surface 0.29 eV (31%) too low and the 3 recombinations 0.28 eV (22%) too high. In rev-vdW-DF2, 29 differences between them of over 0.2 eV (0.87 on average) were 58% off, and 86% had the right sign. So rev-vdW-DF2 missed our pass mark (0.2 eV and 25%, with differences under 50% off and 85% right in sign). RPBE met it. Trends between faces are barely tested. No measured case had a halogen, a precursor or a large ligand, or was on Mo or a silicide.", "A random 162 steps were searched again on PET-MAD alone, about three times as hard and from another seed. In rev-vdW-DF2 its top was over 0.1 eV lower (about 14% of a typical barrier) in 24, and that much higher in 11. Only 10 of the lower ones were converged saddles that lead to the products, and those were at most 0.5 eV lower.", "As a test of the program alone, VASP made r²SCAN+rVV10 single points on the same structures for 1099 steps of smaller fragments without spin. Its barriers differed from our DFT code's by a mean 0.004 eV (0.6% of their mean size), and by at most 0.03."], "outcome": "The top is a saddle that was converged on DFT's forces, with a negative curvature along its mode. DFT relaxations from its two sides gave the structures before and after it. Those could stop at 0.05 eV/Å, so either may be a shelf and no true minimum.", "top_above_the_reactants_eV": {"rev-vdW-DF2": 0.94, "r²SCAN+rVV10": 0.93, "optB88-vdW": 1.04, "RPBE": 1.09, "range": "0.16 eV, 16% of their mean size (0.11 eV without RPBE)"}, "reaction_energy_eV": {"rev-vdW-DF2": 0.38, "r²SCAN+rVV10": 0.33, "optB88-vdW": 0.42, "RPBE": 0.49, "range": "0.16 eV, 40% of their mean size (0.09 eV without RPBE)", "signs": "agree"}, "rates": {"about": "By transition-state theory, at kT/h over the highest in free energy of the top and the two sides, with no tunnelling, diffusion or count of equivalent paths. Where two fragments meet, a constant is per site, and is to be multiplied by both coverages. The adsorbate's atoms vibrate harmonically on a rigid slab, with imaginary modes and those under 50 cm⁻¹ raised to that, which understates the entropy of what is loosely bound.", "°C": [200, 300, 400], "forward": {"rev-vdW-DF2_zero_point_change_to_the_top_eV": -0.16, "rev-vdW-DF2_prefactor_over_the_top_at_300_°C_per_s": "2.0e+12", "log10_rate_constant_per_s": {"rev-vdW-DF2": [3.9, 5.4, 6.5], "r²SCAN+rVV10": [4.1, 5.5, 6.6], "optB88-vdW": [3.0, 4.6, 5.8], "RPBE": [2.3, 4.1, 5.4], "range": [1.8, 1.4, 1.2], "range_without_RPBE": [1.1, 0.9, 0.8]}}, "backward": {"rev-vdW-DF2_zero_point_change_to_the_top_eV": -0.02, "rev-vdW-DF2_prefactor_over_the_top_at_300_°C_per_s": "1.3e+13", "log10_rate_constant_per_s": {"rev-vdW-DF2": [7.2, 8.3, 9.0], "r²SCAN+rVV10": [6.8, 8.0, 8.8], "optB88-vdW": [6.6, 7.8, 8.7], "RPBE": [6.7, 7.9, 8.7], "range": [0.6, 0.5, 0.3], "range_without_RPBE": [0.6, 0.5, 0.3]}}}, "in_rev-vdW-DF2": {"apart": {"CH3NHCCH2*": "C to 1 Co; C to 1 Co and 1 Si", "CH2CNHCH2*": "C to 1 Si (×2); C to 1 Co", "H*": "H to 1 Co and 1 Si"}, "along_the_path": {"before": {"eV_against_the_top_on_the_structures_mesh": -0.65, "parting_C7–H8_Å": 1.12, "bonded": "C to 1 Co; C to 1 Si"}, "top": {"eV_against_the_top_on_the_structures_mesh": 0.0, "parting_C7–H8_Å": 1.62, "bonded": "C to 1 Co (×2); C to 1 Si; H to 1 Co"}, "after": {"eV_against_the_top_on_the_structures_mesh": -0.18, "parting_C7–H8_Å": 2.23, "bonded": "C to 1 Co (×2); C to 1 Si; H to 1 Co and 1 Si"}}, "at_the_top": {"bonds_to_the_slab_Å": {"C1–Co(s)": [2.1], "C4–Si(s)": [1.89], "C7–Co(s)": [2.1], "H8–Co(s)": [1.48]}, "own_bonds_Å": {"C1–C4": 1.43, "C4–N5": 1.33, "N5–C7": 1.47}, "bader_charge_e": -0.76, "bader_charges_e": {"C1": -0.17, "C4": -0.09, "N5": -1.11, "C7": 0.17}, "work_function_eV": {"clean": 4.79, "with_it": 4.13}, "d_band_centre_of_the_bonded_atoms_when_clean_eV": -1.05, "largest_move_of_a_slab_atom_Å": 0.2, "wavenumbers_cm-1": "753i 108 131 185 224 359 368 405 428 513 592 625 659 791 880 916 1037 1101 1151 1212 1332 1401 1418 1508 2032 2899 2943 2957 3041 3383", "structure_Å": "C1 0.00 0.00 2.07; H2 0.73 0.14 2.88; H3 -0.47 -0.99 2.10; C4 -0.89 1.08 1.79; N5 -0.95 2.23 2.45; H6 -0.35 2.35 3.27; C7 -1.72 3.41 2.03; H8 -2.99 2.69 1.34; H9 -2.40 3.70 2.85; H10 -1.03 4.25 1.87; Co(s) 0.68 0.07 0.09; Si(s) -1.58 1.12 0.03; Co(s) -2.48 3.27 0.07"}}, "run_times": ["a search for a fragment's poses with the learned potential PET-MAD (106 atoms): 473 s on 16 vCPUs (AMD EPYC).", "a search for a step's saddles with the learned potential PET-MAD (106 atoms): 1,295 s on 16 vCPUs (AMD EPYC).", "rev-vdW-DF2 search for a saddle and its ends in our DFT code, with the learned potential PET-MAD choosing the steps, 2 runs (106 atoms): 457 to 870 s each on 16 vCPUs (AMD EPYC).", "rev-vdW-DF2 relaxation of a slab in our DFT code (96 atoms): 26 s on 16 vCPUs (AMD EPYC).", "rev-vdW-DF2 single point on a slab in our DFT code, with a search for lower electronic states, 3 runs (96 to 106 atoms): 18 to 493 s each on 16 vCPUs (AMD EPYC).", "r²SCAN+rVV10 single point on a slab in our DFT code, with a search for lower electronic states, 2 runs (96 to 106 atoms): 173 to 238 s each on 16 vCPUs (AMD EPYC).", "optB88-vdW single point on a slab in our DFT code, with a search for lower electronic states, 2 runs (96 to 106 atoms): 42 to 92 s each on 16 vCPUs (AMD EPYC, Intel Xeon).", "RPBE single point on a slab in our DFT code, with a search for lower electronic states, 2 runs (96 to 106 atoms): 36 to 74 s each on 16 vCPUs (AMD EPYC).", "searches for saddles and their ends with a learned potential, and not DFT (106 atoms): 9 s on one shared H100.", "rev-vdW-DF2 force constants of an adsorbate by finite differences in our DFT code, 2 runs (106 atoms): 477 to 768 s each on 16 vCPUs (AMD EPYC, Intel Xeon)."]}